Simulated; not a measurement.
{"formula": "MgCdZn2Te4", "space_group": "I-42m", "property": "Seebeck coefficient against doping and temperature", "of": {"carriers": "holes"}, "method": {"name": "Boltzmann equation at a constant relaxation time, on r²SCAN's bands with spin–orbit coupling and without rVV10", "program": "The DFT code and BoltzTraP2 26.3.1"}, "notes": ["BoltzTraP2 interpolated the bands from 140 k-points that symmetry leaves distinct, and misses further points near the edges by about 1 meV.", "Each mass is that of one parabolic band with as many holes and the same conductivity or Seebeck coefficient.", "The values without an axis are for grains of all orientations side by side.", "While one sign of carrier conducts, the coefficient depends on how the relaxation time changes with energy, and not on its length. The second set of values has scattering in proportion to the density of states, which in doped crystals missed measurements by more, nearly always falling short, and sometimes had the wrong sign.", "The highest power factor is sought among the dopings of 10¹⁷ to 10²¹ per cm³ that give the coefficient the carriers' own sign, and leave the Fermi level within 0.5 eV of the gap.", "Doping only moves the Fermi level in the static crystal's bands, which is crude at 10²¹ per cm³. Phonon drag and polarons are left out, and whether the crystal can be so doped or so heated isn't calculated.", "The remaining notes are on the crystal's structure and ground state.", "The gap in r²SCAN+rVV10 is typically 20 to 30% too narrow, by our tests.", "With spin–orbit coupling a gap in r²SCAN+rVV10 is usually too narrow, so it needn't be nearer the real one than the gap without."], "caution": "Some of these results are doubtful; see the notes after them.", "structure": {"cell": {"a": 6.249, "c": 12.684}, "sites": [["Mg", "2a", 0, 0, 0], ["Cd", "2b", 0, 0, 0.5], ["Zn", "4d", 0, 0.5, 0.25], ["Te", "8i", 0.2469, 0.2469, 0.134]], "relaxed_in": "r²SCAN+rVV10", "starting_structure": "a calculated one from the Alexandria database"}, "values": {"net_doping_per_cm3": [1e+18, 1e+19, 1e+20, 1e+21], "seebeck_coefficient_microvolt_per_K": {"300 K": [472, 283, 122, 35], "600 K": [581, 384, 199, 70], "900 K": [642, 444, 253, 102]}, "seebeck_coefficient_with_scattering_by_density_of_states_microvolt_per_K": {"300 K": [361, 187, 77, 12], "600 K": [497, 304, 137, 28], "900 K": [564, 368, 184, 45]}, "seebeck_coefficient_by_axis_microvolt_per_K": {"a": {"300 K": [467, 279, 122, 35], "600 K": [580, 383, 199, 71], "900 K": [642, 444, 254, 102]}, "c": {"300 K": [484, 291, 122, 34], "600 K": [583, 386, 199, 69], "900 K": [642, 444, 252, 100]}}, "conductivity_over_relaxation_time_1e18_per_ohm_m_s": {"300 K": [0.045, 0.44, 4.3, 35], "600 K": [0.042, 0.42, 4.1, 34], "900 K": [0.039, 0.39, 3.8, 33]}, "conductivity_over_relaxation_time_by_axis_1e18_per_ohm_m_s": {"a": {"300 K": [0.047, 0.45, 4.3, 35], "600 K": [0.042, 0.42, 4.1, 35], "900 K": [0.039, 0.39, 3.9, 33]}, "c": {"300 K": [0.042, 0.43, 4.3, 34], "600 K": [0.041, 0.41, 4.0, 34], "900 K": [0.039, 0.39, 3.8, 32]}}, "undoped_seebeck_coefficient_microvolt_per_K": {"900 K": -555}, "undoped_seebeck_coefficient_with_scattering_by_density_of_states_microvolt_per_K": {"900 K": -883}, "undoped_seebeck_coefficient_by_axis_microvolt_per_K": {"a": {"900 K": -566}, "c": {"900 K": -531}}, "undoped_conductivity_over_relaxation_time_1e18_per_ohm_m_s": {"900 K": 0.00021}, "undoped_conductivity_over_relaxation_time_by_axis_1e18_per_ohm_m_s": {"a": {"900 K": 0.00021}, "c": {"900 K": 0.00019}}, "undoped_carriers_of_each_sign_per_cm3": {"900 K": 1100000000000000.0}, "fermi_level_below_the_valence_band_top_eV": {"300 K": [-0.06, 0.0, 0.09, 0.34], "600 K": [-0.2, -0.08, 0.06, 0.33], "900 K": [-0.36, -0.18, 0.01, 0.31]}, "conductivity_mass_in_electron_masses": {"300 K": [0.62, 0.64, 0.66, 0.81], "600 K": [0.67, 0.68, 0.69, 0.82], "900 K": [0.72, 0.72, 0.73, 0.85]}, "seebeck_mass_in_electron_masses": {"300 K": [0.85, 0.89, 0.99, 1.2], "600 K": [0.98, 0.99, 1.0, 1.2], "900 K": [1.1, 1.1, 1.1, 1.2]}, "highest_power_factor_over_relaxation_time_1e10_W_per_m_K2_s": {"300 K": 6.3, "600 K": 18, "900 K": 35}, "doping_at_that_power_factor_per_cm3": {"300 K": 1e+20, "600 K": 3e+20, "900 K": 7e+20}, "seebeck_coefficient_at_that_power_factor_microvolt_per_K": {"300 K": 120, "600 K": 127, "900 K": 123}, "gap_of_these_bands_eV": 1.59}, "ground_state": {"method": "r²SCAN+rVV10", "program": "dft", "energy_above_hull_meV_per_atom": 17, "magnetic_order": "none"}, "notes_on_the_results": {"notes": ["The bands have a gap of 1.59 eV, against a gap of 1.86 eV without spin–orbit coupling.", "Within 0.3 eV of their top, the valence bands have maxima at Γ (one valley) and at Γ (one valley, 0.04 eV lower).", "The undoped values hang on the gap, and the coefficient above all on the assumption that electrons and holes have the same relaxation time. At 900 K they hold only for a perfect crystal, since a real one's defects can outnumber so few carriers. At 900 K the coefficient can be tens of μV/K off, since the sums count no state over 18 kT from the Fermi level. At 300 and 600 K the gap is too wide for the sums to give them."], "on_the_method": {"known_error": "In our only tests with gaps over 1 eV in r²SCAN, on three oxides and TiCoSb, whose gaps reach 2.2 eV, it fell short of all 14 measured coefficients, typically by a third."}}, "run_times": {"this_property": ["r²SCAN single point, 2 runs (8 atoms): 4 s (36 k-points) and 11 s (147 k-points) on 4 vCPUs.", "r²SCAN single point with band energies, 2 runs (8 atoms, 36 k-points): 6 s (bands at 17 k-points) and 15 s (bands at 39 k-points) on 4 vCPUs (AMD EPYC).", "r²SCAN+SOC single point with band energies, 4 runs (8 atoms, 36 k-points): from 13 s (bands at 17 k-points) to 27 s (bands at 47 k-points) on 16 vCPUs (AMD EPYC), summing to 84 s.", "BoltzTraP2, band interpolation and Boltzmann transport (8 atoms, 14 bands, 140 irreducible k-points): 8 s on 4 vCPUs (AMD EPYC).", "BoltzTraP2, band interpolation and search for valleys (8 atoms, 14 bands, 140 irreducible k-points): 5 s on 4 vCPUs (AMD EPYC).", "Together these used 26 vCPU-minutes."]}}